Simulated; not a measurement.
{"formula": "Mg3Pd2Au3", "space_group": "Pmmm", "property": "Mössbauer parameters", "of": {"nucleus": "197Au"}, "method": {"name": "r²SCAN", "program": "dft", "known_error": "Those of linear gold(I) were 11 to 38% too small, and those of square-planar gold(III) up to 1.9 mm/s off, most of all where the measured one is near zero."}, "notes": ["Spin–orbit coupling is left out, which can move the gradients at and beside Au. In our tests it moved some heavy elements' by next to nothing, and Bi's in Bi₂Se₃ by over half.", "The line was fitted to shifts from −1.47 to +2.45 mm/s, so one outside that range may be further off."], "structure": {"cell": {"a": 4.102, "b": 4.134, "c": 7.76}, "sites": [["Mg", "1a", 0, 0, 0], ["Mg", "1c", 0, 0, 0.5], ["Mg", "1f", 0.5, 0.5, 0], ["Pd", "2s", 0.5, 0, 0.24], ["Au", "1h", 0.5, 0.5, 0.5], ["Au", "2r", 0, 0.5, 0.2412]], "relaxed_in": "r²SCAN", "starting_structure": "a calculated one from the Alexandria database"}, "values": {"sites": {"Au1": {"isomer_shift_mm_per_s": null, "quadrupole_splitting_mm_per_s": -1.35, "Vzz_1e21_V_per_m2": -12.5, "asymmetry": 0.29, "Vzz_axis": "along c"}, "Au2": {"isomer_shift_mm_per_s": null, "quadrupole_splitting_mm_per_s": 1.38, "Vzz_1e21_V_per_m2": 12.4, "asymmetry": 0.55, "Vzz_axis": "along c"}}}, "ground_state": {"method": "r²SCAN", "program": "dft", "energy_above_hull_meV_per_atom": 23, "magnetic_order": "none"}, "notes_on_the_results": {"notes": ["The parameters are for atoms at rest. Velocities are for the γ ray of 77.3 keV. The splitting has the sign of eQVzz, for the ground level's tabulated quadrupole moment Q of +547 mb (Stone, IAEA, INDC(NDS)-0833, 2021). A site's number counts its element's sites in the structure's order.", "At Au1 the isomer shift comes out as +1.87 mm/s.", "At Au2 the isomer shift comes out as +3.07 mm/s.", "By Löwdin's projections in the DFT code, Au1's d orbitals hold 9.80 electrons, and dxy + dx²−y² − (dxz + dyz)/2 − dz² is +0.01, with z along the axis of Vzz; Au2's d orbitals hold 9.79 electrons, and dxy + dx²−y² − (dxz + dyz)/2 − dz² is −0.01, with z along the axis of Vzz. These counts move charge from anions to cations, so they compare only between sites with like neighbours, and to about 0.03 electron. A positive imbalance makes Vzz more positive, but uneven p orbitals, which aren't counted, often outweigh it.", "The isomer shift is against a source in Pt, from the density at the nucleus by a straight line that is fitted to the measured shifts of 12 sites. It misses those by nearly a fifth of their range, so the shift isn't given as a value."]}, "run_times": {"this_property": ["r²SCAN single point with electric field gradients (8 atoms, 3,060 k-points): 2.9 min on 4 vCPUs (Intel Xeon).", "r²SCAN single point with electric field gradients on a coarser k-mesh as a check (8 atoms, 1,452 k-points): 79 s on 4 vCPUs (Intel Xeon).", "r²SCAN single point (8 atoms, 648 k-points): 44 s on 4 vCPUs (Intel Xeon).", "Together these used 20 vCPU-minutes."]}}